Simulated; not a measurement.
{"formula": "MgNiGa4", "space_group": "Cmcm", "property": "orbital make-up of the electronic states", "method": {"name": "r²SCAN, with Löwdin's projections of the states", "program": "our DFT code", "known_error": "In our tests on 61 crystals, our DFT code and VASP agreed within 0.05 eV on a centre and 1 point on a share nine times in ten, but another choice of orbitals often changes a share by 10 to 60% of itself, and typically moves a centre by 0.1 eV, or by 0.3 for an early metal's d and 0.7 for a metal's p."}, "notes": ["Our DFT code projects the states on free atoms' orbitals, made orthogonal by Löwdin's method, and our own script averages over energy, so counts and shares are approximate.", "A shell's centre is the mean energy of the middle 80% of its filled states, over all its element's atoms, and its marks are the means around their 10% and 90% points. Its count includes its share of the bonds, so a formally empty shell has one too.", "Energies are from the Fermi level, and states are counted down to −12 eV, or −17 for Ga 4s and Ga 4p. A shell may have gaps between its marks, so its centre is a mean and needn't be a level. Weight in a distant band can pull a mark far out, and the centre too.", "Densities of states are of both spins, and are converged to about 5%, except beside narrow peaks and in dips. Those at the Fermi level are averaged over about 0.1 eV, so beside a steep edge they take in its tail.", "The rest of the states lies in shells that aren't named, such as most elements' outer s, or in no orbital, as between the atoms. Most metals' empty p shells aren't projected on, so their neighbours' counts and shares take in part of that weight."], "values": {"filled_shells": {"Ni 3d": {"electrons_per_atom": 8.9, "centre_eV": -2.31, "lower_mark_eV": -3.6, "upper_mark_eV": -1.2}, "Ga 4s": {"electrons_per_atom": 1.2, "centre_eV": -6.46, "lower_mark_eV": -10.4, "upper_mark_eV": -2.0}, "Ga 4p": {"electrons_per_atom": 2.3, "centre_eV": -3.98, "lower_mark_eV": -8.8, "upper_mark_eV": -0.8}}, "states_at_the_fermi_level_per_eV_per_atom": 0.3, "mean_states_per_eV_per_atom_in_ranges_from_the_fermi_level": {"−1.5 to 0 eV": 0.41, "−0.3 to 0 eV": 0.32, "0 to 0.3 eV": 0.27, "0 to 1.5 eV": 0.28}, "shares_at_the_fermi_level_percent": {"Ga 4p": 61, "Ni 3d": 17, "Ga 4s": 14, "the rest": 8}, "states_at_the_fermi_level_per_eV_per_atom_of_its_element": {"Ni 3d": 0.31, "Ga 4s": 0.063, "Ga 4p": 0.28}}, "structure": {"cell": {"a": 3.861, "b": 14.187, "c": 7.03}, "sites": [["Mg", "4c", 0, 0.3698, 0.25], ["Ni", "4c", 0, 0.7332, 0.25], ["Ga", "4a", 0, 0, 0], ["Ga", "4c", 0, 0.5655, 0.25], ["Ga", "8f", 0, 0.1844, 0.053]], "relaxed_in": "r²SCAN", "starting_structure": "a calculated one from the Alexandria database"}, "ground_state": {"method": "r²SCAN", "program": "our DFT code", "energy_above_hull_meV_per_atom": 41, "magnetic_order": "none"}, "notes_on_the_results": {"notes": ["Within 1.5 eV of the Fermi level the density of states, per eV and atom and averaged over about 0.1 eV, is highest (0.64) at the lower end of that range. Within 1.5 eV of the Fermi level it is lowest (0.19) at +0.40 eV."]}, "run_times": {"this_property": ["Our DFT code, r²SCAN single point with density of states (12 atoms, 500 k-points, 3,240-point k-mesh for the density of states): 57 s on 16 vCPUs (AMD EPYC)."]}}